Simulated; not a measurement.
{"fragment": "PH2", "formula": "PH2", "face": "Ni₂Al₃(10-11)", "about": "Part of a network of reactions for the thermal atomic layer deposition of Ni2Al3 on itself. The slab was cut from the crystal at rev-vdW-DF2's lattice (a = 4.023, c = 4.895 Å), and is 8.5 Å thick, with its lowest 56% of atoms held and Al outermost. In rev-vdW-DF2 it had the lowest surface energy of 27 endings of 9 low-index faces that aren't polar, each in its smallest cell, at chemical potentials midway between those of the film's equilibria with its two neighbouring solids. In rev-vdW-DF2's tests of this slab with Cl, CO and an adatom, a finer k-mesh than the energies' moved an energy of adsorption by up to 0.01 eV (0.9%), a wider cell (where the site was the same) by 0.01 eV (0.9%), and more held layers by 0.04 eV (2.9%), where the percentages are of those energies' mean size.", "method": "Plane-wave PAW DFT. rev-vdW-DF2 made the structures and vibrations, from starts that learned potentials proposed, and r²SCAN+rVV10, optB88-vdW and RPBE are single points on those structures. optB88-vdW is close kin to rev-vdW-DF2, so their agreement shows little, and RPBE has no dispersion, so it binds large fragments too weakly. A star marks what is adsorbed. Each fragment is alone in its cell on a clean face, where a film that grows is crowded and rough. Energies are electronic, with no zero-point energy unless they say so. The slab is Al60Ni30, with its lowest 50 atoms held, in a cell of 1.21 nm² by 25 Å, with a dipole correction. Its k-mesh is 2×2 shifted for structures and 3×3 for energies, which are extrapolated from a Gaussian smearing of 0.2 eV. Each energy had a search for lower electronic states. rev-vdW-DF2's also tested for a magnet, and the other methods have spin only where it found one. Free molecules and solids were relaxed in rev-vdW-DF2 too, in cells and meshes of their own, and each method has one cutoff for them and the slab. Atoms count as bonded within 1.22 times the sum of their covalent radii plus 0.1 Å, and hollows of different stacking aren't told apart. Wavenumbers are with the slab held still, so by the reduced mass the stretch of a bond to one of its atoms is too low, by up to about half where that atom is much the lighter.", "search": "The learned potential PET-MAD relaxed 32 starts, which were made by docking it at random sites. It then tried 16 changes to the lowest. Another learned potential relaxed 96 more starts. DFT relaxed 2 of the proposed structures.", "known_errors": ["Against 9 binding energies of H, O and small molecules on Ru, Rh and Ir, derived from measurements, the mean absolute error was 0.33 eV (29% of the mean size) in rev-vdW-DF2, 0.49 (43%) in r²SCAN+rVV10, 0.33 (29%) in optB88-vdW and 0.29 (25%) in RPBE. In rev-vdW-DF2, all of them were too strong. RPBE's error is mostly that of NH₃ and two alkanes, which it binds too weakly or not at all. In rev-vdW-DF2, 7 differences between them of over 0.2 eV (0.61 on average) were 25% off, and 100% had the right sign. So rev-vdW-DF2 missed our pass mark (0.2 eV and 25%, with differences under 50% off and 85% right in sign). Trends between faces are barely tested. No measured case had a halogen, a precursor or a large ligand, or was on Mo or a compound.", "A random 75 early fragments were searched again, about three times as hard and from another seed. In rev-vdW-DF2 that found a state over 0.1 eV lower (3% of a mean formation energy) in 6 of them, by at most 0.8 eV. The larger ones among them had had about 50 to 65 starts on PET-MAD, where later ones have 112."], "formation_energy_eV": {"reaction": "PH3(g) → PH2* + 0.5 H2(g)", "rev-vdW-DF2": -1.44, "r²SCAN+rVV10": -1.56, "optB88-vdW": -1.46, "RPBE": -1.11, "range": "0.45 eV, 32% of their mean size (0.12 eV without RPBE)", "signs": "agree"}, "in_rev-vdW-DF2": {"bonded": "P to 2 Al", "bonds_to_the_slab_Å": {"P1–Al(s)": [2.44, 2.44]}, "own_bonds_Å": {"P1–H2": 1.43, "P1–H3": 1.43}, "bader_charge_e": -0.82, "bader_charges_e": {"P1": 0.09, "H2": -0.45, "H3": -0.45}, "work_function_eV": {"clean": 3.87, "with_it": 3.76}, "largest_move_of_a_slab_atom_Å": 0.29, "wavenumbers_cm-1": "94 173 250 369 490 539 1018 2289 2314", "poses_and_their_eV_above_it_on_the_structures_mesh": [["P to 2 Al", 0.0], ["P to 2 Al", 0.31]], "structure_Å": "P1 0.00 0.00 2.07; H2 -1.11 -0.30 2.92; H3 0.99 0.33 3.05; Al(s) 0.32 -1.48 0.15; Al(s) -0.29 1.44 0.13"}, "run_times": ["a search for a fragment's poses with the learned potential PET-MAD (93 atoms): 194 s on 16 vCPUs (AMD EPYC).", "relaxations with a learned potential, and not DFT (93 atoms): 14 s on one shared H100.", "rev-vdW-DF2 relaxation of a slab, 3 runs (90 to 93 atoms): 31 to 88 s each on 16 vCPUs (AMD EPYC, Intel Xeon).", "rev-vdW-DF2 single point on a slab, with a search for lower electronic states, 3 runs (90 to 93 atoms): 43 to 650 s each on 16 vCPUs (Intel Xeon).", "r²SCAN+rVV10 single point on a slab, with a search for lower electronic states, 2 runs (90 to 93 atoms): 135 to 248 s each on 16 vCPUs (AMD EPYC).", "optB88-vdW single point on a slab, with a search for lower electronic states, 2 runs (90 to 93 atoms): 32 to 49 s each on 16 vCPUs (AMD EPYC).", "RPBE single point on a slab, with a search for lower electronic states, 2 runs (90 to 93 atoms): 42 to 73 s each on 16 vCPUs (AMD EPYC, Intel Xeon).", "rev-vdW-DF2 force constants of an adsorbate by finite differences in the DFT code (93 atoms): 361 s on 16 vCPUs (AMD EPYC)."]}